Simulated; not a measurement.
{"formula": "SrZn2AlSn", "space_group": "I4mm", "property": "Mössbauer parameters", "of": {"nucleus": "119Sn"}, "method": {"name": "r²SCAN", "program": "dft", "known_error": "In our tests its isomer shifts missed 27 measured ones by 0.12 mm/s on average, and its splittings were typically a quarter off, and too large for tin(II)."}, "notes": ["The parameters are for atoms at rest. Velocities are for the γ ray of 23.87 keV. The splitting has the sign of eQVzz, for the excited level's tabulated quadrupole moment Q of −132 mb (Stone, IAEA, INDC(NDS)-0833, 2021).", "The isomer shift is against CaSnO₃ or SnO₂, from the density at the nucleus by a straight line that is fitted to the measured shifts of 27 sites. How well it ranks similar crystals hasn't been tested.", "Spin–orbit coupling is left out, which can move the gradients at and beside Sn. In our tests it moved some heavy elements' by next to nothing, and Bi's in Bi₂Se₃ by over half."], "values": {"sites": {"Sn": {"isomer_shift_mm_per_s": 1.84, "quadrupole_splitting_mm_per_s": 0.05, "Vzz_1e21_V_per_m2": -0.54, "asymmetry": 0, "Vzz_axis": "along c (towards a neighbouring Al)"}}}, "structure": {"cell": {"a": 4.457, "c": 11.346}, "sites": [["Sr", "2a", 0, 0, 0], ["Zn", "4b", 0, 0.5, 0.235], ["Al", "2a", 0, 0, 0.6177], ["Sn", "2a", 0, 0, 0.3773]], "relaxed_in": "r²SCAN", "starting_structure": "a calculated one from the Open Quantum Materials Database"}, "ground_state": {"method": "r²SCAN", "program": "dft", "energy_above_hull_meV_per_atom": 39, "magnetic_order": "none"}, "notes_on_the_results": {"notes": ["At Sn, a coarser mesh of k-points changes the quadrupole splitting by 0.01 mm/s.", "By Löwdin's projections, Sn's valence shell holds 1.43 s and 3.49 p electrons, of which the p orbital along the axis of Vzz holds 1.10 electrons, and the two across it 1.20 each on average. These counts move charge from anions to cations, so they compare only between sites with like neighbours, and to about 0.03 electron. In our tests an imbalance of under 0.2 electron followed the gradient poorly. In a few test crystals an s electron was worth about +3.6 mm/s of shift, and a p electron −0.4."]}, "run_times": {"this_property": ["r²SCAN single point with electric field gradients (5 atoms, 3,888 k-points): 14 s on 16 vCPUs (AMD EPYC).", "r²SCAN single point with electric field gradients (5 atoms, 1,600 k-points): 12 s on 4 vCPUs (AMD EPYC).", "r²SCAN single point (5 atoms, 864 k-points): 12 s on 4 vCPUs (AMD EPYC).", "Together these used 5.3 vCPU-minutes."]}}